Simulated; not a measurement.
{"formula": "Sr4P", "space_group": "Pm-3m", "property": "relaxed structure and formation energy", "method": {"name": "r²SCAN+rVV10", "program": "dft"}, "notes": ["A learned potential took the relaxation's first steps, and DFT finished it. No distortion of lower symmetry was looked for, except any that an order of spins or orbitals brings, so the crystal may be unstable against one.", "The hull is built from a list of measured and predicted phases of these elements, in the same method. Most of those were relaxed by a learned potential and then loosely by DFT, which in a few left the potential's cell as it was.", "The states at the Fermi level are averaged over about 0.1 eV.", "A label such as Sr1 counts that element's sites, in the structure's order.", "The formation energy is relative to fcc Sr (ferromagnetic in r²SCAN+rVV10, unlike the real metal; the moments lower that metal by about 8 meV per Sr atom) and black P (measured enthalpies usually start from red P or else from white P, which lies higher).", "Our list of phases has no other structure of this formula, so none was compared."], "caution": "Some of these results are doubtful; see the notes after them.", "values": {"formation_energy_eV_per_atom": -0.549, "energy_above_hull_meV_per_atom": 100, "cohesive_energy_eV_per_atom": 2.81, "band_gap_eV": 0.0, "states_at_fermi_level_per_eV_per_atom": 0.61, "unenhanced_sommerfeld_coefficient_mJ_per_K2_per_mol_of_atoms": 1.43, "density_g_per_cm3": 2.82, "volume_Å3_per_atom": 44.95, "magnetic_order": "ferromagnetic", "kind_of_order_is_decided_in_this_method": true, "net_moment_μB_per_formula_unit": 1.11, "dimensions_of_bonding": 3, "is_polar": false, "nearest_neighbours_Å": {"Sr–P": 3.04, "Sr–Sr": 4.3}, "neighbours": {"Sr1": "12 Sr at 4.30 Å [cuboctahedron]", "Sr2": "2 P at 3.04 Å (180° apart) and 12 Sr at 4.30 Å", "P": "6 Sr at 3.04 Å [PSr₆ octahedron]"}, "lowest_mixture_of_other_formulas": [{"formula": "Sr5P3", "space_group": "P6_3/mcm", "share_of_atoms": 0.533, "formation_energy_eV_per_atom": -1.217, "structure_is_by_analogy": true}, {"formula": "Sr", "share_of_atoms": 0.467}], "energy_above_that_mixture_meV_per_atom": 100}, "structure": {"cell": {"a": 6.08}, "sites": [["Sr", "1a", 0, 0, 0], ["Sr", "3c", 0, 0.5, 0.5], ["P", "1b", 0.5, 0.5, 0.5]], "relaxed_in": "r²SCAN+rVV10", "before_relaxation": {"source": "a calculated one from the Alexandria database", "space_group": "Pm-3m", "cell": {"a": 6.095}, "sites": [["Sr", "1a", 0, 0, 0], ["Sr", "3c", 0, 0.5, 0.5], ["P", "1b", 0.5, 0.5, 0.5]]}}, "notes_on_the_results": {"notes": ["DFT often gives a metal weak moments that the real one lacks, so this one's may not be real."], "on_the_method": {"known_error": "On compounds with a large volume per atom in our tests, it missed measured formation enthalpies by 0.06 eV per atom and volumes by 1.7% on average. Its competing phases and elements may have used any of our builds. Put on one zero, their energies agreed within 0.13 meV per atom in nine of ten, but about one magnetic run in fifty ended in another state."}}, "run_times": {"relaxation_and_ground_state": ["The learned potential PET-MAD, first guess at the structure, which DFT may not use (5 atoms): 16 s on 4 vCPUs (AMD EPYC).", "r²SCAN+rVV10 single point, 6 runs: from 6 s (5 atoms, 128 k-points, light settings) to 39 s (10 atoms, 64 k-points, spin-polarised, light settings) on 4 vCPUs (Intel Xeon), summing to 1.7 min.", "r²SCAN+rVV10 single point (20 atoms, 32 k-points, spin-polarised, light settings): 11 s on 16 vCPUs (Intel Xeon).", "r²SCAN+rVV10 relaxation, 7 runs: from 5 s (5 atoms, 500 k-points, 4 steps) to 40 s (20 atoms, 50 k-points, spin-polarised, 4 steps) on 16 vCPUs, summing to 2.2 min.", "r²SCAN+rVV10 single point with band energies (5 atoms, 8×8×8 k-mesh, bands at 72 k-points, spin-polarised): 6 s on 16 vCPUs (Intel Xeon).", "Together these used 48 vCPU-minutes."]}}